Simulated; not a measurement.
{"formula": "PtRhO4", "space_group": "Cmmm", "property": "magnetic moments under pressure", "method": {"name": "r²SCAN, from cells of slightly less and more volume with the shape and atoms relaxed, at 0 K", "program": "dft", "known_error": "In our tests of r²SCAN on three strongly magnetic metals, the net moment's fall with pressure was within 12% of the measured one in two of them, but three times too small in YFe₂, and in 29 crystals whose d ln m/d ln V was 1 or more, another meta-GGA found no magnetic order in half, and typically differed by a factor of two in the rest."}, "notes": ["The values leave out spin–orbit coupling.", "The remaining notes are on the crystal's structure and ground state.", "Without a U, r²SCAN can turn an insulating oxide or halide with moments into a metal.", "The magnetic orders were compared without spin–orbit coupling, which is strong on Rh, and can change which is lowest.", "r²SCAN can give a metal moments that are too large, or that the real one lacks, and can choose the wrong order."], "caution": "Some of these results are doubtful; see the notes after them.", "values": {"log_moment_slope_with_log_volume": 2.02, "hydrostatic_bulk_modulus_GPa": 256}, "structure": {"cell": {"a": 6.38, "b": 6.401, "c": 3.126}, "sites": [["Pt", "2a", 0, 0, 0], ["Rh", "2c", 0.5, 0, 0.5], ["O", "4g", 0.3087, 0, 0], ["O", "4j", 0, 0.1929, 0.5]], "relaxed_in": "r²SCAN", "starting_structure": "a calculated one from the Open Quantum Materials Database"}, "ground_state": {"method": "r²SCAN", "program": "dft", "energy_above_hull_meV_per_atom": 14, "magnetic_order": "ferromagnetic", "kind_of_order_is_decided_in_this_method": false}, "notes_on_the_results": {"notes": ["With 2% less and more volume (steps of 0.02 in ln V), and the shape and atoms relaxed, in the same magnetic order, the pressure changes by +5.37 and −4.87 GPa, which is a bulk modulus of 256 GPa. Each 1% of volume changes a by 0.39%, b by 0.43% and c by 0.18%.", "The integral of the spin density's size, which is 0.15 μB per atom, changes by −4.31% when squeezed and by +3.75% when stretched, so d ln m/d ln V is 2.02. The net moment changes by −0.037 and +0.032 μB per formula unit.", "Its elastic constants didn't settle whether the structure is mechanically stable, and these results are for it with its symmetry kept.", "The remaining notes are on the crystal's structure and ground state.", "Another structure of this formula, one from Alexandria in space group P2_1/c, lies 6 meV per atom below the crystal.", "The magnetic order is undecided, since the lowest states are too close to rank with confidence."]}, "run_times": {"this_property": ["r²SCAN relaxation in a fixed cell, 6 runs (6 atoms, 1,440 k-points, spin-polarised): from 11 s to 15 s (both of those: 3 steps) on 16 vCPUs (AMD EPYC), summing to 77 s."]}}